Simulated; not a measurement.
{"formula": "K2SmP2S7", "space_group": "C2", "property": "lattice thermal conductivity", "of": {"temperature_K": 600}, "method": {"name": "the phonons' Boltzmann equation with three-phonon, four-phonon and isotope scattering, and wave-like tunnelling between branches, on forces from r²SCAN+rVV10", "program": "Our DFT code, phono3py 4.13 and FourPhonon 1.3, with our own scripts for the force constants", "known_error": "In our tests near 300 K, some in PBEsol, crystals that were too anharmonic for this method or had imaginary modes came out at 0.3 to 4 times the measured value."}, "notes": ["The crystal is taken as perfectly ordered, and any mixing of its elements on one kind of site, as in a solid solution, would usually lower the conductivity, and greatly if their masses differ widely.", "An element's sites are numbered in the order in which the structure lists them.", "Wavevectors q are in the reciprocal axes of the conventional cell.", "Our tests of these vibrations against measurement had no crystal with a partly filled 4f shell in the core.", "The remaining notes are on the crystal's structure and ground state.", "Sm is calculated as trivalent, with its 4f electrons held in the core, so their moment and levels are left out. Its PAW file is pslibrary's, regenerated with an added f projector that was set by agreement with VASP.", "Sm's empty 4f level may really lie below the conduction band, and narrow the gap.", "The gap in r²SCAN+rVV10 is usually too narrow, unless a real 4f level lies inside it."], "caution": "Some of these results are doubtful; see the notes after them.", "structure": {"cell": {"a": 22.51, "b": 6.695, "c": 8.484, "beta": 78.05}, "sites": [["K", "4c", 0.0263, 0, 0.2248], ["K", "4c", 0.1942, -0.0314, 0.637], ["Sm", "4c", 0.1558, 0.4847, 0.0482], ["P", "4c", 0.0304, 0.4971, 0.8796], ["P", "4c", 0.2004, 0.03, 0.226], ["S", "4c", 0.024, 0.4942, 0.279], ["S", "4c", 0.0819, 0.2483, 0.8832], ["S", "4c", 0.0821, 0.7446, 0.888], ["S", "4c", 0.2173, 0.4868, 0.7152], ["S", "4c", 0.1447, 0.7919, 0.2926], ["S", "4c", 0.1591, 0.276, 0.3401], ["S", "4c", 0.2166, 0.0917, 0.9824]], "relaxed_in": "r²SCAN+rVV10", "starting_structure": "a calculated one from the Materials Project"}, "values": {"conductivity_W_per_m_K": null}, "ground_state": {"method": "r²SCAN+rVV10", "program": "our DFT code", "energy_above_hull_meV_per_atom": 0, "magnetic_order_without_4f_moments": "none"}, "notes_on_the_results": {"notes": ["The conductivity isn't settled, since at 600 K the calculated widths of its phonons are on average 12.7% of their frequencies, and we trust this perturbation theory only up to 8%. Without four-phonon scattering, whose calculated rates are unsure once they are so high, the mean width would be 7.8%. The fitted force constants give no imaginary phonon.", "The solution itself came to 0.41 W/(m K), as a mean over directions. That and the figures below may be far off, and count as no values. In our tests, crystals that were too anharmonic mostly came out at 0.4 to 0.9 times their measured conductivities, but CuI at 4 times. The force constants were fitted to the forces in 142 randomly displaced supercells, with Born charges found by perturbation theory in our DFT code with r²SCAN.", "By direction, the solution came to 0.51 W/(m K) along a, 0.43 along b and 0.31 along c, and its principal values are 0.28, 0.43 and 0.51. The lowest lies 8° from the normal to a and b.", "The heat capacity is 1.53 MJ/(m³ K). In displacements as large as classical thermal motion's, the cubic forces are 25% of the harmonic ones. The strongest bonds set that figure, which says little of a loosely held atom. Over all the modes, most of which carry little heat, the phonons' widths are on average 12.7% of their frequencies, and would be 7.8% without four-phonon scattering. Four-phonon collisions make 25% of the scattering of those that carry the heat.", "Half of the heat is carried by phonons below 24 cm⁻¹, and nine tenths below 102, in a spectrum that reaches 646 and whose widest gap runs from 452 to 551. Half is carried by free paths of over 7.1 nm, in modes that hold 0.41% of the heat capacity. Half is carried by phonons that are faster than 2.2 km/s, and half by those that live longer than 3.0 ps. These medians follow whichever modes still carry the heat, so more scattering can raise them.", "By frequency, in steps of 50 cm⁻¹ from zero, the shares of the heat are 85, 5, 2, 1, 1 and 1%, with 5% above 300. By branch, counted from the lowest at each wavevector, the first 6 carry 31, 30, 24, 1, 1 and 1%, and the other 66 together 13%.", "These are the 8 modes with the largest shares of the heat on this mesh of 294 wavevectors, each with its number of equivalent wavevectors, its frequency, speed and lifetime, and their joint share: branch 3 at q = (1/3, 0, 0), ×2, 23 cm⁻¹, 4.4 km/s, 6.1 ps, 4.5%; branch 3 at q = (1/3, 0, −1/7), ×2, 22 cm⁻¹, 4.1 km/s, 5.8 ps, 3.4%; branch 3 at q = (0, 0, 1/7), ×2, 18 cm⁻¹, 3.0 km/s, 7.9 ps, 3.2%; branch 2 at q = (1/3, 0, 0), ×2, 11 cm⁻¹, 2.2 km/s, 14 ps, 2.6%; branch 3 at q = (1/3, 0, 1/7), ×2, 26 cm⁻¹, 4.1 km/s, 3.5 ps, 2.5%; branch 3 at q = (0, 1/7, 1/7), ×4, 30 cm⁻¹, 3.6 km/s, 1.9 ps, 2.2%; branch 2 at q = (1/3, 0, 1/7), ×2, 16 cm⁻¹, 2.4 km/s, 8.3 ps, 2.1%; branch 2 at q = (1/3, 1/7, 0), ×4, 23 cm⁻¹, 2.5 km/s, 3.5 ps, 2.0%. The modes nearest Γ also stand for the longer waves that the mesh misses, so their shares, and those of the lowest frequencies, depend on the mesh. The four-phonon rates are sampled at random, so the lifetime and share of a mode that is scattered mostly that way can be far off.", "It would be 19% higher without four-phonon scattering, the same with one isotope of each element, and 1% lower by relaxation times, which treat every collision as resisting the flow. Tunnelling between modes gives 57% of it, or 0.23 W/(m K), which is left out of the shares of the heat above. Our own correction for the longest sound waves, which phono3py's mesh samples poorly, gives 7% of the conductivity. In grains of 100 nm, whose walls scatter every phonon, it is 0.39 W/(m K), or 95% as much. That includes 0.23 W/(m K) of tunnelling, which was calculated again with the walls' scattering added to the modes' widths. Of the heat in those grains, tunnelling aside, half is carried below 25 cm⁻¹ and nine tenths below 120, and the lowest three branches carry 83%. With tunnelling, the conductivity within such a grain is 0.48 W/(m K) along a, 0.42 along b and 0.29 along c. Tunnelling isn't calculated again for the mean values without four-phonon scattering and with one isotope of each element, but is held at 0.23 W/(m K).", "By the fitted force constants, the lowest optical mode at Γ is 45 cm⁻¹, with 41% of its kinetic energy on S (12% on S1 and 12% on S2), 32% on K (25% on K1), 14% on Sm and 13% on P; and the lowest mode of the waves that double the cell, at q = (0, 0, 1/2), is 7 cm⁻¹, moving the atoms mostly along b, with 45% of its kinetic energy on S, 28% on Sm, 14% on K (11% on K1) and 13% on P. Under 40 cm⁻¹ the fit can be off by tens of cm⁻¹, and can hide a weak instability. A mode can be low because its atoms are heavy, so these shares needn't show which atom is held most loosely.", "At 600 K its phonons are strongly damped. Heat then also shifts their frequencies, which is left out, and can change the value by a third or more. The 4f levels of Sm, which scatter phonons and hold heat in a real crystal, are left out.", "In its harmonic spectrum, by frozen waves, a mode at Γ or on the zone's boundary is too soft, beside the calculation's noise, to be sure of its frequency or that it's real.", "The remaining notes are on the crystal's structure and ground state.", "The crystal's relaxation moved far from the starting structure."]}, "run_times": {"this_property": ["Drawing of randomly displaced supercells: 3 s on 4 vCPUs (Intel Xeon).", "Our DFT code, r²SCAN+rVV10 single point, 146 runs: from 8 s (72 atoms, 4 k-points) to 1.8 min (120 atoms, 6 k-points) on 16 vCPUs, summing to 63 min.", "Our DFT code, r²SCAN DFPT permittivity and Born charges with their ground state (24 atoms, 36 k-points, 240-point k-mesh for the field's response in a reduced basis): 17 min on 16 vCPUs (Intel Xeon).", "phono3py and FourPhonon, phonon Boltzmann transport with three-phonon scattering and randomly sampled four-phonon processes, after a fit of force constants to given forces (24 atoms, 294 three-phonon q-points): 19 min on 16 vCPUs (Intel Xeon).", "Together these used 27 vCPU-hours."]}}